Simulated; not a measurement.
{"formula": "CuC4N2H4Cl2", "space_group": "C2/m", "property": "band gap", "method": {"name": "HSE06, without phonons or spin–orbit coupling", "program": "dft", "known_error": "In our tests on 44 magnetic insulators of 3d metals, HSE06 missed the measured gap, mostly an edge of absorption, by 0.7 eV on average, and was usually too wide."}, "notes": ["Whether the gap is direct is judged in the zone of the magnetic cell, which is twice as large as the crystal's primitive cell and folds its bands.", "Excitations within a partly filled d shell can absorb light far below this gap.", "The remaining notes are on the crystal's structure and ground state.", "r²SCAN binds monovalent Cu in halides too weakly against divalent Cu and the metal, by 0.3 to 0.5 eV for each Cu atom in our tests against measurement. So it makes the real CuCl, CuBr and CuI unstable, and halides with less Cu too stable.", "r²SCAN+rVV10 can choose the wrong magnetic order, or give one to a crystal that really has none."], "values": {"band_gap_eV": 3.17, "gap_type": "indirect", "least_direct_gap_eV": 3.25, "sizes_of_the_largest_moments_within_atomic_spheres_μB": {"Cu": 0.69}}, "structure": {"cell": {"a": 11.844, "b": 6.785, "c": 3.653, "beta": 96.85}, "sites": [["Cu", "2a", 0, 0, 0], ["C", "8j", 0.0922, 0.3979, 0.9353], ["N", "4g", 0, 0.2964, 0], ["H", "8j", 0.1664, 0.316, 0.8782], ["Cl", "4i", 0.1523, 0, 0.4487]], "relaxed_in": "r²SCAN+rVV10", "starting_structure": "a measured one from the Crystallography Open Database"}, "ground_state": {"method": "r²SCAN+rVV10", "program": "dft", "energy_above_hull_meV_per_atom": 218, "band_gap_eV": 1.4, "magnetic_order": "antiferromagnetic"}, "run_times": {"this_property": ["HSE06 single point with band energies (26 atoms, 3×3×3 k-mesh, bands at 10 k-points, spin-polarised): 39 s on 16 vCPUs (AMD EPYC)."]}}